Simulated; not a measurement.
{"title": "On α-AlF₃(11-20), one Al atom takes 1 py", "sort": "ligand addition", "process": "A model of a step in thermal atomic layer etching. Materials and reagents are varied systematically, so this pair needn't be a known or workable etch.", "surface": "α-AlF₃(11-20). The reacting atom is one of the top Al atoms, chosen for its low coordination. It starts with 5 F as neighbours, of which 1 F is terminal.", "notation": "Each energy is that of its equation's right side less the left, so it's negative where energy is released. What isn't in square brackets is a gas. py is pyridine.", "series": [{"series": "On fluorides and fluorinated surfaces, a metal atom takes 1 py", "what_changes": "the surface", "here": "α-AlF₃(11-20)"}, {"series": "On surfaces of AlF₃, a metal atom takes 1 py", "what_changes": "the face or the site", "here": "α-AlF₃(11-20)"}, {"series": "On α-AlF₃(11-20), one Al atom takes 1 of a neutral base", "what_changes": "the ligand", "here": "py"}, {"series": "On α-AlF₃(11-20), one Al atom takes one py after another", "what_changes": "their number", "here": 1}], "method": {"slab": "The slab was cut from the crystal, at r²SCAN+rVV10's lattice, as a stoichiometric and nonpolar one whose ending the learned potential PET-MAD chose. Both its sides were relaxed in r²SCAN+rVV10 before its lowest atoms were held. For this record DFT relaxed all but the 20 held atoms of the slab's 128 (Al₃₂F₉₆), in a periodic cell of 11.85 by 12.49 Å at 69° (1.39 nm²) that is 30 Å high.", "dft": "Plane-wave PAW DFT in our DFT code, with a cutoff of 570 eV (around which the plane waves fade out), the Γ point alone, Gaussian smearing of 0.02 eV and a dipole correction. Each gas is one molecule in a box, at the same cutoff. Structures were converged on r²SCAN+rVV10's own forces, to 0.03 eV/Å unless a doubt says otherwise, by our optimiser, in which a learned potential only chooses the next point. Each energy is then a single point with a search for lower electronic states, magnetic ones included. The values in HSE06-D3(BJ), rev-vdW-DF2, RPBE and ωB97M-V are such single points on r²SCAN+rVV10's structures, and not those methods' own minima or saddles. RPBE has no dispersion term, so can put a state that dispersion binds, as it does a large adsorbed molecule, far too high.", "search": "Each changed surface was searched with the potential PET-MAD-S 1.6, learned from r²SCAN without spin, with D3(BJ) added, in 144 to 480 relaxations from random starts, short hot dynamics, ligands placed anew and hops of anions. Only forms in which every ligand is whole and bonded to the reacting atom, and no other metal atom has moved by over 1.6 Å, were counted. Those counts include a deeper search, from new starts and with more moves of anions, for the surface without its Al atom and 3 F. The vacancy was also searched without the limit on moves. Molecules' shapes and spins were searched with the learned potential OrbMol-v2. DFT relaxed the lowest one or few of each, and its own lowest is given. A lower form may exist.", "crystal": "The bulk crystal is AlF₃ in the space group R-3c, relaxed in r²SCAN+rVV10, with a 5×5×5 mesh of k-points."}, "known_errors": ["This sort of step hasn't been checked against measurements on surfaces.", "A search with twice the effort and another seed led DFT to a form of one of the changed surfaces over 0.1 eV lower in 11 of 46 repeated cases (by up to 1.33 eV). Those repeats were made without any deeper search. On halides, slabs with 1.5 to 2.1 times the atoms changed 12 cases' energies by 0.076 eV on average (2.1% of their mean size), and by at most 0.22. VASP, on the same structures and where it found the same total moments, changed 26 cases' energies by 0.035 eV on average (1.3% of their mean size), and by at most 0.18. A finer k-mesh changed 24 cases' energies by 0.007 eV on average (0.2% of their mean size), and by at most 0.08.", "With two or more ligands on the atom, one search alone can miss a far lower form. ", "Molecules and crystals passed our check of the changes between like cases, against measured or tabulated enthalpies, which include the vibrations that these energies lack. r²SCAN+rVV10's mean errors, with their shares of the enthalpies' mean size, were 0.17 eV (5%) for 19 sublimations of halides, 0.10 eV (9%) for 13 gaseous dimers and adducts, 0.31 eV (33%) for 9 gas reactions that each exchange two to four F for Cl (half of it from InF₃ alone) and 0.33 eV (35%) for 4 reactions that form gaseous acetylacetonates. In the first two groups its values mostly lie above the enthalpies. On r²SCAN+rVV10's structures the four shares were 4, 8, 50 and 52% in HSE06-D3(BJ); 11, 10, 39 and 46% in rev-vdW-DF2; 43, 42, 41 and 53% in RPBE; 4, 5, 35 and 24% in ωB97M-V.", "Energies are electronic ones, extrapolated to no smearing, with no zero-point, thermal or entropy terms and no spin–orbit coupling. They hold for this slab and coverage, and the slab's size wasn't varied for this case.", "These are differences between minima. No barrier was calculated, nor any decomposition of the ligands, and each gas is the one written molecule, though some would condense or form larger ones."], "values": [{"quantity": "energy to take up the last ligand", "definition": "[the starting surface] + pyridine → [the surface with 1 py on its Al atom]", "eV": {"r²SCAN+rVV10": -2.1, "HSE06-D3(BJ)": -2.0, "rev-vdW-DF2": -1.87, "RPBE": -1.02, "ωB97M-V": -2.05}, "agreement": "The 4 methods with dispersion agree on the sign, and span 0.23 eV, or 11% of r²SCAN+rVV10's value. RPBE, without dispersion, has the same sign as r²SCAN+rVV10."}, {"quantity": "energy for the atom to leave with its ligands", "definition": "[the surface with 1 py on its Al atom] → [the surface without its Al atom and 3 F] + AlF₃(py)", "eV": {"r²SCAN+rVV10": 4.37, "HSE06-D3(BJ)": 3.97, "rev-vdW-DF2": 3.56, "RPBE": 1.72, "ωB97M-V": 4.18}, "agreement": "The 4 methods with dispersion agree on the sign, and span 0.81 eV, or 19% of r²SCAN+rVV10's value. RPBE, without dispersion, has the same sign as r²SCAN+rVV10."}, {"quantity": "energy for the atom to leave as its plain halide", "definition": "[the starting surface] → [the surface without its Al atom and 3 F] + AlF₃", "eV": {"r²SCAN+rVV10": 4.28, "HSE06-D3(BJ)": 3.91, "rev-vdW-DF2": 3.52, "RPBE": 2.24, "ωB97M-V": 4.06}, "agreement": "The 4 methods with dispersion agree on the sign, and span 0.76 eV, or 18% of r²SCAN+rVV10's value. RPBE, without dispersion, has the same sign as r²SCAN+rVV10."}, {"quantity": "energy of the whole removal from this site", "definition": "[the starting surface] + pyridine → [the surface without its Al atom and 3 F] + AlF₃(py)", "eV": {"r²SCAN+rVV10": 2.27, "HSE06-D3(BJ)": 1.97, "rev-vdW-DF2": 1.69, "RPBE": 0.7, "ωB97M-V": 2.13}, "agreement": "The 4 methods with dispersion agree on the sign, and span 0.58 eV, or 26% of r²SCAN+rVV10's value. RPBE, without dispersion, has the same sign as r²SCAN+rVV10."}, {"quantity": "energy of the vacancy's healing", "definition": "[the surface without its Al atom and 3 F] → [the surface without its Al atom and 3 F, with its other metal atoms free to change sites]", "eV": {"HSE06-D3(BJ)": -0.85, "rev-vdW-DF2": -0.84, "RPBE": -0.67, "ωB97M-V": -0.92}}, {"quantity": "energy of the whole removal from the bulk crystal", "definition": "[one Al atom's share of the bulk crystal] + pyridine → AlF₃(py)", "eV": {"r²SCAN+rVV10": 1.42, "HSE06-D3(BJ)": 1.2, "rev-vdW-DF2": 0.99, "RPBE": 0.28, "ωB97M-V": 1.33}, "agreement": "The 4 methods with dispersion agree on the sign, and span 0.43 eV, or 30% of r²SCAN+rVV10's value. RPBE, without dispersion, has the same sign as r²SCAN+rVV10."}], "notes": ["The energies of leaving and removal are to the vacancy at the atom's own site. Adding the energy of healing gives them once its neighbours have moved."], "states": {"about": "All of these are r²SCAN+rVV10's, unless a key names another method. An atom's number is its place in the cell, and a bonded neighbour is any atom within about 1.3 times the sum of the covalent radii. A slab's gap and edges are those of the whole thin slab at its k-points, surface states and underside included, so they aren't the material's own. Where a molecule has no bound empty level, its LUMO is a state of its box. The dipole is the whole cell's, and is positive where its positive end is on top. Numbers differ from state to state. Positions are those of the reacting atom, its ligands and their bonded neighbours, or of the atoms around a vacancy, with the vacuum along +z.", "each": [{"state": "the starting surface", "formula": "Al₃₂F₉₆", "bonded_neighbours_Å": {"Al32": "F117 1.64, F90 1.76, F87 1.79, F86 1.81, F102 1.83"}, "bonds_that_tie_it_to_the_surface_Å": {"Al32": [1.76, 1.79, 1.81, 1.83]}, "bader_charges_e": {"Al32": 2.65}, "gap_eV": {"r²SCAN+rVV10": 7.12, "HSE06-D3(BJ)": 8.54}, "band_edges_from_the_vacuum_eV": {"r²SCAN+rVV10": {"highest_filled": -10.54, "lowest_empty": -3.43}, "HSE06-D3(BJ)": {"highest_filled": -11.74, "lowest_empty": -3.2}}, "dipole_e_Å": 0.0, "positions_Å": "Al32 2.21 5.83 14.37; F86 1.20 7.26 14.83; F87 0.74 5.15 13.60; F90 2.78 6.72 12.96; F102 3.07 4.34 13.75; F117 3.17 5.92 15.69"}, {"state": "the surface with 1 py on its Al atom", "formula": "Al₃₂C₅H₅NF₉₆", "other_starts_relaxed_by_dft_lie_higher_by_eV": [0.06, 0.08], "bonded_neighbours_Å": {"Al32": "F117 1.69, F86 1.84, F102 1.86, F90 1.86, F87 1.90, N129 1.99"}, "bonds_that_tie_it_to_the_surface_Å": {"Al32": [1.84, 1.86, 1.86, 1.9]}, "ligands'_bonds_to_metal_atoms_Å": ["py: N129–Al32 1.99"], "rise_from_its_starting_place_Å": 0.19, "bader_charges_e": {"Al32": 2.64, "N129": -1.46, "sum over the ligands": 0.08}, "gap_eV": {"r²SCAN+rVV10": 4.76, "HSE06-D3(BJ)": 5.58}, "band_edges_from_the_vacuum_eV": {"r²SCAN+rVV10": {"highest_filled": -7.48, "lowest_empty": -2.72}, "HSE06-D3(BJ)": {"highest_filled": -7.92, "lowest_empty": -2.34}}, "dipole_e_Å": 1.1, "positions_Å": "Al32 2.26 5.86 14.56; F86 1.34 7.42 14.83; F87 0.78 5.24 13.55; F90 2.75 6.63 12.94; F102 3.01 4.26 13.97; F117 3.71 6.30 15.31; N129 1.36 5.25 16.23; C130 0.03 5.36 16.37; C131 -0.61 5.17 17.58; C132 0.15 4.83 18.69; C133 1.53 4.73 18.55; C134 2.10 4.95 17.31; H135 -0.52 5.63 15.48; H136 -1.68 5.27 17.63; H137 -0.31 4.67 19.65; H138 2.17 4.48 19.39; H139 3.17 4.91 17.16"}, {"state": "pyridine", "formula": "C₅H₅N", "bader_charges_e": {"N1": -1.24}}, {"state": "the surface without its Al atom and 3 F", "formula": "Al₃₁F₉₃", "other_starts_relaxed_by_dft_lie_higher_by_eV": [0.06, 0.1, 0.26, 0.53], "bonded_neighbours_Å": {"F113": "Al21 1.68", "F85": "Al16 1.67", "Al21": "F113 1.68, F88 1.82, F90 1.83, F87 1.83, F101 1.85, F89 1.87", "Al30": "F112 1.61, F73 1.71, F83 1.71, F108 1.75", "Al24": "F116 1.61, F106 1.71, F98 1.71, F104 1.71"}, "gap_eV": {"r²SCAN+rVV10": 6.67, "HSE06-D3(BJ)": 8.06}, "dipole_e_Å": 0.44, "positions_Å": "Al21 15.94 7.26 12.10; Al24 15.96 2.72 14.42; Al30 12.26 8.63 14.19; F85 12.39 5.20 13.55; F113 14.55 6.82 12.94"}, {"state": "AlF₃(py)", "formula": "AlC₅H₅NF₃", "bonded_neighbours_Å": {"Al1": "F3 1.66, F2 1.66, F4 1.66, N5 1.96"}, "bader_charges_e": {"Al1": 2.6, "F2": -0.88, "F3": -0.89, "F4": -0.88, "N5": -1.46}, "homo_lumo_gap_eV": {"r²SCAN+rVV10": 4.94, "HSE06-D3(BJ)": 5.73}, "positions_Å": "Al1 7.55 10.68 7.07; F2 8.73 11.15 6.01; F3 6.24 9.94 6.37; F4 7.18 11.69 8.33; N5 8.46 9.22 8.02; C6 9.39 8.49 7.39; C7 10.02 7.43 8.02; C8 9.68 7.12 9.33; C9 8.72 7.89 9.98; C10 8.13 8.94 9.29; H11 9.62 8.78 6.38; H12 10.77 6.86 7.48; H13 10.16 6.30 9.84; H14 8.44 7.69 11.00; H15 7.39 9.58 9.74"}, {"state": "AlF₃", "formula": "AlF₃", "bonded_neighbours_Å": {"Al1": "F4 1.63, F3 1.63, F2 1.63"}, "bader_charges_e": {"Al1": 2.6, "F4": -0.87}}, {"state": "the surface without its Al atom and 3 F, with its other metal atoms free to change sites", "formula": "Al₃₁F₉₃", "other_starts_relaxed_by_dft_lie_higher_by_eV": [0.0, 0.1], "bonded_neighbours_Å": {"F88": "Al30 1.76, Al21 1.79", "F85": "Al16 1.80, Al30 1.84", "Al30": "F113 1.63, F88 1.76, F73 1.78, F85 1.84, F83 1.87", "F100": "Al24 1.64", "Al27": "F111 1.62, F108 1.68, F109 1.72, F107 1.72"}, "gap_eV": {"r²SCAN+rVV10": 6.77, "HSE06-D3(BJ)": 8.18}, "dipole_e_Å": 0.13}]}, "run_times": ["r²SCAN+rVV10 relaxation in our DFT code, with the learned potential PET-MAD choosing the steps, 12 runs (124 to 139 atoms): 43 to 234 s each on 16 vCPUs (AMD EPYC, Intel Xeon).", "r²SCAN+rVV10 single point in our DFT code, with a search for lower electronic states, 12 runs (124 to 139 atoms): 50 to 324 s each on 16 vCPUs (AMD EPYC, Intel Xeon).", "search for low forms with the learned potential PET-MAD and D3(BJ), 5 runs (124 to 139 atoms): 1,296 to 3,736 s each on 16 vCPUs (AMD EPYC, Intel Xeon).", "search for low forms with the learned potential PET-MAD and D3(BJ) (128 atoms): 2,065 s on 32 vCPUs (Intel Xeon).", "rev-vdW-DF2 single point in our DFT code, with a search for lower electronic states, 4 runs (124 to 139 atoms): 34 to 74 s each on 16 vCPUs (AMD EPYC, Intel Xeon, Intel Xeon 6975P-C).", "RPBE single point in our DFT code, with a search for lower electronic states, 4 runs (124 to 139 atoms): 24 to 78 s each on 16 vCPUs (AMD EPYC, Intel Xeon).", "HSE06-D3(BJ) single point in our DFT code, with a search for lower electronic states, 3 runs (124 to 128 atoms): 11 s each on one H200.", "ωB97M-V single point in our DFT code, with a search for lower electronic states, 3 runs (124 to 128 atoms): 23 to 42 s each on one H200.", "HSE06-D3(BJ) single point in our DFT code, with a search for lower electronic states (139 atoms): 24 s on one H100.", "ωB97M-V single point in our DFT code, with a search for lower electronic states (139 atoms): 35 s on one H100.", "search for a molecule's low forms with the learned potential OrbMol-v2, 3 runs (4 to 15 atoms): 21 to 45 s each on 8 vCPUs (AMD EPYC, Intel Xeon).", "r²SCAN+rVV10 relaxation of a molecule in our DFT code, with the learned potential OrbMol-v2 choosing the steps, 3 runs (4 to 15 atoms): 13 to 208 s each on 16 vCPUs (AMD EPYC).", "r²SCAN+rVV10 single point of a molecule in our DFT code, with a search for lower electronic states, 3 runs (4 to 15 atoms): 29 to 162 s each on 8 vCPUs (AMD EPYC).", "rev-vdW-DF2 single point of a molecule in our DFT code, with a search for lower electronic states, 3 runs (4 to 15 atoms): 18 to 45 s each on 8 vCPUs (AMD EPYC).", "RPBE single point of a molecule in our DFT code, with a search for lower electronic states, 3 runs (4 to 15 atoms): 10 to 27 s each on 8 vCPUs (AMD EPYC).", "HSE06-D3(BJ) single point of a molecule in our DFT code, with a search for lower electronic states, 2 runs (4 to 11 atoms): 20 to 37 s each on 8 vCPUs (AMD EPYC).", "ωB97M-V single point of a molecule in our DFT code, with a search for lower electronic states, 2 runs (4 to 11 atoms): 63 to 92 s each on 8 vCPUs (AMD EPYC).", "HSE06-D3(BJ) single point of a molecule in our DFT code, with a search for lower electronic states (15 atoms): 14 s on one H100.", "ωB97M-V single point of a molecule in our DFT code, with a search for lower electronic states (15 atoms): 16 s on one H200.", "r²SCAN+rVV10 single point of the bulk crystal in our DFT code, with a search for lower electronic states (8 atoms): 4 s on 16 vCPUs (AMD EPYC).", "rev-vdW-DF2 single point of the bulk crystal in our DFT code, with a search for lower electronic states (8 atoms): 4 s on 16 vCPUs (AMD EPYC).", "RPBE single point of the bulk crystal in our DFT code, with a search for lower electronic states (8 atoms): 3 s on 16 vCPUs (AMD EPYC).", "HSE06-D3(BJ) single point of the bulk crystal in our DFT code, with a search for lower electronic states (8 atoms): 42 s on 16 vCPUs (AMD EPYC).", "ωB97M-V single point of the bulk crystal in our DFT code, with a search for lower electronic states (8 atoms): 23 s on one H200."]}